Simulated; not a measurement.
{"formula": "Bi4O4Se3", "space_group": "Amm2", "property": "Seebeck coefficient against doping and temperature", "of": {"carriers": "holes"}, "method": {"name": "Boltzmann equation at a constant relaxation time, on HSE06's bands with spin–orbit coupling, as our own script fitted them to its levels and r²SCAN's", "program": "The DFT code and BoltzTraP2 26.3.1", "known_error": "In our tests on 16 doped crystals with gaps under 1 eV in r²SCAN, it missed 66 measured coefficients by 20 μV/K in the median, and nine in ten by under 70. Our checks add no k-points between the lines that a note describes, so a value can occasionally be off by several times what they show, above all where many bands cross near an edge, as in a supercell."}, "notes": ["Each mass is that of one parabolic band with as many holes and the same conductivity or Seebeck coefficient. Those are of the holes alone, and count the undoped crystal's own among them.", "While one sign of carrier conducts, the coefficient depends on how the relaxation time changes with energy, and not on its length. The second set of values has scattering in proportion to the density of states, which in doped crystals missed measurements by more, nearly always falling short, and sometimes had the wrong sign.", "The highest power factor is sought among the dopings of 10¹⁷ to 10²¹ per cm³ that give the coefficient the carriers' own sign, and leave the Fermi level within 0.5 eV of the gap.", "Doping only moves the Fermi level in the static crystal's bands, which is crude at 10²¹ per cm³. Phonon drag and polarons are left out, and whether the crystal can be so doped or so heated isn't calculated.", "The remaining notes are on the crystal's structure and ground state.", "The ground state's two gaps alone don't show whether spin–orbit coupling has inverted the bands.", "Without spin–orbit coupling, the gap in r²SCAN of a compound of Pb, Bi or Po can be far wider than the real one, as it is in PbTe and Bi₂Te₃.", "With spin–orbit coupling a gap in r²SCAN is usually too narrow, unless the bands are inverted, so it needn't be nearer the real one than the gap without."], "caution": "Some of these results are doubtful; see the notes after them.", "values": {"net_doping_per_cm3": [1e+18, 1e+19, 1e+20, 1e+21], "seebeck_coefficient_microvolt_per_K": {"300 K": [505, 308, 122, 11], "600 K": [566, 374, 178, 30], "900 K": [274, 396, 214, 54]}, "seebeck_coefficient_with_scattering_by_density_of_states_microvolt_per_K": {"300 K": [474, 280, 110, -14], "600 K": [545, 355, 162, -18], "900 K": [264, 373, 190, -6]}, "seebeck_coefficient_by_axis_microvolt_per_K": {"a": {"300 K": [508, 311, 123, 12], "600 K": [569, 375, 179, 39], "900 K": [355, 403, 217, 76]}, "b": {"300 K": [504, 307, 121, 10], "600 K": [567, 373, 178, 25], "900 K": [329, 398, 212, 42]}, "c": {"300 K": [null, null, null, null], "600 K": [null, null, null, null], "900 K": [-569, null, null, null]}}, "conductivity_over_relaxation_time_1e18_per_ohm_m_s": {"300 K": [0.059, 0.59, 5.6, 33], "600 K": [0.055, 0.54, 5.2, 32], "900 K": [0.13, 0.51, 4.8, 30]}, "conductivity_over_relaxation_time_by_axis_1e18_per_ohm_m_s": {"a": {"300 K": [0.054, 0.54, 5.2, 31], "600 K": [0.051, 0.51, 4.9, 31], "900 K": [0.11, 0.47, 4.5, 30]}, "b": {"300 K": [0.12, 1.2, 12, 69], "600 K": [0.11, 1.1, 11, 65], "900 K": [0.24, 1.0, 9.8, 60]}, "c": {"300 K": [null, null, null, null], "600 K": [null, null, null, null], "900 K": [0.026, null, null, null]}}, "undoped_seebeck_coefficient_microvolt_per_K": {"300 K": 387, "600 K": 207, "900 K": 129}, "undoped_seebeck_coefficient_with_scattering_by_density_of_states_microvolt_per_K": {"300 K": null, "600 K": null, "900 K": 130}, "undoped_seebeck_coefficient_by_axis_microvolt_per_K": {"a": {"300 K": null, "600 K": 351, "900 K": 240}, "b": {"300 K": 729, "600 K": 350, "900 K": 203}, "c": {"300 K": -1324, "600 K": -748, "900 K": -549}}, "undoped_conductivity_over_relaxation_time_1e18_per_ohm_m_s": {"300 K": 2.7e-06, "600 K": 0.0066, "900 K": 0.11}, "undoped_conductivity_over_relaxation_time_by_axis_1e18_per_ohm_m_s": {"a": {"300 K": 2.3e-06, "600 K": 0.0054, "900 K": 0.09}, "b": {"300 K": 4.7e-06, "600 K": 0.012, "900 K": 0.2}, "c": {"300 K": 1.2e-06, "600 K": 0.0026, "900 K": 0.037}}, "undoped_carriers_of_each_sign_per_cm3": {"300 K": 29000000000000.0, "600 K": 7.7e+16, "900 K": 1.4e+18}, "fermi_level_below_the_valence_band_top_eV": {"300 K": [-0.09, -0.03, 0.06, 0.38], "600 K": [-0.23, -0.11, 0.03, 0.36], "900 K": [-0.33, -0.21, -0.01, 0.33]}, "conductivity_mass_in_electron_masses": {"300 K": [0.47, 0.48, 0.5, 0.85], "600 K": [0.52, 0.52, 0.54, 0.88], "900 K": [0.57, 0.57, 0.59, 0.94]}, "seebeck_mass_in_electron_masses": {"300 K": [1.1, 1.1, 0.99, 0.37], "600 K": [0.92, 0.91, 0.85, 0.5], "900 K": [0.82, 0.81, 0.78, 0.61]}, "highest_power_factor_over_relaxation_time_1e10_W_per_m_K2_s": {"300 K": 8.9, "600 K": 17, "900 K": 23}, "doping_at_that_power_factor_per_cm3": {"300 K": 6e+19, "600 K": 1e+20, "900 K": 2e+20}, "seebeck_coefficient_at_that_power_factor_microvolt_per_K": {"300 K": 163, "600 K": 172, "900 K": 175}, "gap_of_these_bands_eV": 0.71}, "structure": {"cell": {"a": 8.379, "b": 3.923, "c": 13.282}, "sites": [["Bi", "2a", 0, 0, 0], ["Bi", "2b", 0.5, 0, 0.0165], ["Bi", "4c", 0.2324, 0, 0.6879], ["O", "2a", 0, 0, 0.5824], ["O", "2b", 0.5, 0, 0.612], ["O", "4c", 0.2402, 0, 0.0848], ["Se", "2a", 0, 0, 0.2969], ["Se", "4c", 0.3542, 0, 0.3516]], "relaxed_in": "r²SCAN", "starting_structure": "a calculated one, made by putting other elements into a structure from the Materials Project or the Crystallography Open Database and relaxing it with the learned potential PET-OMat"}, "ground_state": {"method": "r²SCAN", "program": "dft", "energy_above_hull_meV_per_atom": 49, "magnetic_order": "none"}, "notes_on_the_results": {"notes": ["The bands are r²SCAN's, corrected by a fit to HSE06's own levels at 41 k-points. Near the edges the fit misses a point that is left out of it by about 3 meV, on average.", "The bands have a gap of 0.71 eV, against a gap of 0.38 eV in r²SCAN with spin–orbit coupling. HSE06 was made self-consistent on a thin k-mesh, which can widen a narrow gap by about 0.05 eV.", "Within 0.3 eV of their top, the valence bands have maxima at the zone-boundary point k = (0.5, 0, 1) (one valley). Here k is in the reciprocal axes of the conventional cell. Valleys with a barrier of under 15 meV between them count as one. Where two bands cross, the interpolation can make the crossing look like a valley.", "The sums count the calculated bands' states within 1.2 eV of the band edges, with BoltzTraP2's limit on the Fermi function's argument (fd._FD_XMAX) set to 60. For the second set, our script finds the mean squared velocity at each energy in bins of 0.005 meV, on up to eight randomly shifted k-meshes.", "BoltzTraP2 interpolated the bands from 545 k-points that symmetry leaves distinct, and misses further points near the edges by about 2 meV. The crystal's lattice planes lie up to 8.4 Å apart, so each k-point near a band edge was put on a line of 16 across the zone, at right angles to those planes. As a check, the sums were repeated with lines of half as many, and with a Fourier series that is smoother from one line to the next, each time with other random shifts. That changes the given tables of Seebeck coefficients and conductivities by 5% or less, with a coefficient's size taken as at least 86 μV/K and at most 500. Any that it changes by over 5%, or doesn't give, is null, as is an axis's coefficient wherever its conductivity is. So is any mass or power factor that rests on one, or itself changes by over 10%, or whose best doping isn't settled. The values along an axis are null wherever it conducts under 2% as well as the best, since the fit's errors of a few meV can exceed the bands' own dispersion along it.", "The undoped crystal's own electrons and holes change the coefficient by 10 μV/K or more up to 10¹⁹ per cm³ at 900 K, and the second set's often at heavier doping and lower temperature too. Those values hang on the gap, and on giving electrons and holes the same relaxation time.", "The undoped values hang on the gap, and the coefficient above all on the assumption that electrons and holes have the same relaxation time. At 300 and 600 K they hold only for a perfect crystal, since a real one's defects can outnumber so few carriers.", "The values without an axis are for grains of all orientations side by side. It can conduct under 5% as well along c as it does at best, so the coefficient there is of little use, and a few carriers of the other sign can set it."]}, "run_times": {"this_property": ["r²SCAN+SOC single point with band energies, 9 runs (11 atoms, 96 k-points): from 23 s (bands at 11 k-points) to 2.5 min (bands at 111 k-points) on 16 vCPUs, summing to 11 min.", "Gaussian-process model of a hybrid's correction to the bands, 3 runs: 1 to 2 s each on 4 vCPUs, summing to 4 s.", "HSE06+SOC single point with band energies, 2 runs (11 atoms, 24 k-points, light settings): 4.8 min (bands at 18 k-points) and 5.1 min (bands at 12 k-points) on 16 vCPUs (AMD EPYC).", "BoltzTraP2, band interpolation and Boltzmann transport, 3 runs (11 atoms): from 34 s to 60 s (both of those: 12 bands, 545 irreducible k-points) on 4 vCPUs (AMD EPYC), summing to 2.2 min.", "BoltzTraP2, band interpolation and search for valleys (11 atoms, 12 bands, 219 irreducible k-points): 14 s on 4 vCPUs (AMD EPYC).", "Together these used 5.6 vCPU-hours."]}}